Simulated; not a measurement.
{"material": "amorphous Sc₁O₀.₉₁N₀.₃₉ on monolayer WSe₂", "family": "amorphous insulators on monolayer channels", "design": {"channel": "WSe2", "host": "Sc", "guest": null, "share": 0.1, "nitrogen": 0.3}, "what": "one periodic stack of amorphous Sc₁O₀.₉₁N₀.₃₉ and monolayer WSe₂, with two interfaces", "formula": "Sc57W12H8N23O55Se24", "method": "A stack is periodic, with one perfect trigonal prismatic sheet of 12 formula units between the two faces of a film of the insulator. The film was melted and quenched alone by the learned potential PET-MAD, with every mass set to 25 u, and four hydrogens on each face, which extra anions balance (two H₂O in an oxide). Restraints kept it within 21 Å, the anions apart, and each hydrogen on an anion near its face. That potential, with D3's dispersion, laid the sheet on the film and set the stack's height. Then r²SCAN+rVV10 relaxed its atoms for up to about eight steps at Γ, and r²SCAN at one other k-point lined up the sheet and the film's middle by the potentials at their atoms. The insulator's edges are medians over 6 cells of the glass alone, which PET-MAD quenched and r²SCAN relaxed. They are from PBE0 with 1/ε∞ of exact exchange, in one snapshot of PET-MAD's zero-point and 300 K vibrations. The sheet is cut from the 2H crystal, as r²SCAN+rVV10 relaxes that. Its edges are the free sheet's in HSE06, each moved as spin–orbit coupling moves r²SCAN's. The code is our DFT code, but for the crystal, the spin–orbit shifts and the glass's ε∞, which are VASP's.", "check_against_measurements": {"summary": "This method failed its check, against 20 barriers for holes by photoemission on MoS₂ and WS₂ of one or more layers. A change of insulator was 1.31 eV off (root mean square), where 0.5 was allowed and predicting no change gives 1.28. The values were 1.0 eV off, and the worst, one each of TiO₂ and ZnO, 2.5 eV. Three changes of channel on silica were 0.95 eV off, against 0.57. Six conduction edges by internal photoemission were from 0.4 eV too low to 1.4 eV too high. These figures are from before hydrogen was tethered to the anions in the melt. The channel's gap, which the barrier for electrons subtracts, is unchecked, as are the density, the permittivity and the bonds.", "properties": {}}, "caveats": ["The barriers rest on the dipoles of the film's faces, which the potential and the assumed amount of hydrogen set, and the standard errors leave that out. The potential feels no long-range field, and nothing keeps a film unpolarised. So a stack's barriers are for the film's middle, between faces whose own can differ by 2 eV. An insulator that is grown on a sheet may meet it quite differently, and its screening of the sheet's gap isn't included.", "A stack has a gap if r²SCAN gives it over 0.3 eV at its one k-point. The others are averaged in, and the mean is unsound if they are the majority.", "By our own rule, a cell is partly crystallised if its cations' strongest Bragg peak is over half a perfect crystal's. Glassy ones have 0.15 to 0.4 of it, and some lie between.", "The hybrid's gaps of these glasses can miss those of real films by about 2 eV either way. Silica's is 9.9 eV against a measured 8.9 (Afanas'ev and Stesmans, 2000).", "The quick quench leaves defects in some films, such as molecules of water, or silicon with under four anions."], "this_stack": {"electron_barrier_ev": 0.977, "hole_barrier_ev": 1.229, "r2scan_gap_at_one_k_point_ev": 1.794}, "mean_of_all_stacks": {"electron_barrier_ev": 1.882, "hole_barrier_ev": 0.324, "percent_with_a_gap": 100.0}, "partly_crystallised": false, "strongest_bragg_peak_of_the_cations": 0.383, "closest_pair_across_without_hydrogen": {"atoms": "Se–O", "angstrom": 2.8}, "hydrogens_on_no_anion": 0, "quench_ps": 14.4, "structure_from_learned_potential": {"lattice_angstrom": [[11.424, 0.0, 0.0], [-5.712, 9.894, 0.0], [0.0, 0.0, 23.877]], "sites_fractional": [["W", 0.1956, 0.6833, 0.0576], ["Se", 0.8645, 0.3506, 0.988], ["Se", 0.8619, 0.3504, 0.1267], ["W", 0.3674, 0.0195, 0.0562], ["Se", 0.0296, 0.684, 0.9876], ["Se", 0.0296, 0.6838, 0.1277], ["W", 0.1995, 0.1901, 0.0573], ["Se", 0.8646, 0.8533, 0.9882], ["Se", 0.8649, 0.8528, 0.1274], ["W", 0.3644, 0.5192, 0.0577], ["Se", 0.0323, 0.1874, 0.9889], ["Se", 0.0322, 0.1866, 0.1273], ["W", 0.5315, 0.8519, 0.0575], ["Se", 0.1975, 0.5183, 0.9878], ["Se", 0.1977, 0.5191, 0.128], ["W", 0.5312, 0.3526, 0.0567], ["Se", 0.1966, 0.0194, 0.9888], ["Se", 0.1999, 0.0202, 0.1236], ["W", 0.698, 0.6851, 0.0575], ["Se", 0.3649, 0.3541, 0.987], ["Se", 0.3655, 0.3531, 0.1273], ["W", 0.8649, 0.0199, 0.0579], ["Se", 0.5317, 0.6856, 0.9877], ["Se", 0.5315, 0.6857, 0.1272], ["W", 0.6958, 0.1841, 0.0571], ["Se", 0.3631, 0.8481, 0.9882], ["Se", 0.3639, 0.8517, 0.1261], ["W", 0.8629, 0.5182, 0.0572], ["Se", 0.5323, 0.1864, 0.9866], ["Se", 0.5301, 0.1852, 0.1266], ["W", 0.0286, 0.8494, 0.0574], ["Se", 0.6978, 0.5193, 0.9868], ["Se", 0.6965, 0.5175, 0.1272], ["W", 0.0322, 0.3531, 0.0582], ["Se", 0.6976, 0.0179, 0.9879], ["Se", 0.6975, 0.0192, 0.1274], ["Sc", 0.4194, 0.4464, 0.8085], ["Sc", 0.6758, 0.7327, 0.6391], ["Sc", 0.9717, 0.9897, 0.2841], ["O", 0.9471, 0.125, 0.2498], ["Sc", 0.827, 0.4018, 0.384], ["Sc", 0.9271, 0.9197, 0.566], ["Sc", 0.2749, 0.6455, 0.4978], ["Sc", 0.7034, 0.8326, 0.3424], ["Sc", 0.039, 0.9377, 0.6902], ["O", 0.7659, 0.6159, 0.6767], ["O", 0.5715, 0.4795, 0.7562], ["O", 0.7136, 0.481, 0.3391], ["Sc", 0.5026, 0.271, 0.4458], ["Sc", 0.5922, 0.9266, 0.6711], ["Sc", 0.0422, 0.5464, 0.818], ["O", 0.0901, 0.0035, 0.3539], ["N", 0.6985, 0.3282, 0.7124], ["O", 0.9128, 0.8403, 0.7535], ["N", 0.0143, 0.8978, 0.4909], ["Sc", 0.2143, 0.3588, 0.5456], ["O", 0.0637, 0.7193, 0.3159], ["Sc", 0.7517, 0.3757, 0.5189], ["O", 0.8868, 0.0645, 0.891], ["O", 0.1174, 0.9628, 0.2471], ["N", 0.3861, 0.7775, 0.6739], ["O", 0.3768, 0.1421, 0.3237], ["O", 0.446, 0.8856, 0.7919], ["N", 0.0644, 0.3987, 0.853], ["O", 0.3562, 0.0015, 0.8782], ["O", 0.8719, 0.9474, 0.6441], ["O", 0.4402, 0.4265, 0.2625], ["Sc", 0.8078, 0.2297, 0.752], ["Sc", 0.9276, 0.207, 0.5084], ["N", 0.5012, 0.5373, 0.6304], ["N", 0.2099, 0.9166, 0.7132], ["Sc", 0.7259, 0.0931, 0.407], ["Sc", 0.3941, 0.0866, 0.7011], ["O", 0.4346, 0.3766, 0.3814], ["O", 0.8552, 0.0275, 0.3576], ["Sc", 0.052, 0.4887, 0.5845], ["Sc", 0.2319, 0.1947, 0.3782], ["O", 0.1938, 0.7705, 0.4685], ["O", 0.2923, 0.6277, 0.292], ["O", 0.3682, 0.298, 0.5324], ["N", 0.0417, 0.1439, 0.561], ["Sc", 0.1755, 0.1046, 0.5014], ["Sc", 0.6873, 0.6984, 0.7713], ["O", 0.8591, 0.2985, 0.5736], ["O", 0.1956, 0.6762, 0.7584], ["N", 0.1049, 0.4338, 0.5024], ["O", 0.108, 0.7323, 0.85], ["Sc", 0.3538, 0.4869, 0.3119], ["Sc", 0.3698, 0.6211, 0.6185], ["Sc", 0.0986, 0.5737, 0.278], ["N", 0.0299, 0.8374, 0.6109], ["O", 0.4904, 0.3376, 0.8525], ["N", 0.2303, 0.702, 0.5777], ["O", 0.0255, 0.4702, 0.3616], ["Sc", 0.2216, 0.9442, 0.3125], ["Sc", 0.1899, 0.7413, 0.6762], ["O", 0.3714, 0.5552, 0.5369], ["O", 0.9752, 0.4085, 0.7444], ["O", 0.9227, 0.5831, 0.5337], ["Sc", 0.5929, 0.5694, 0.4102], ["O", 0.238, 0.2683, 0.8125], ["O", 0.1095, 0.1601, 0.6917], ["Sc", 0.7047, 0.2371, 0.6368], ["O", 0.7763, 0.2249, 0.34], ["O", 0.5467, 0.1241, 0.4067], ["N", 0.7877, 0.7544, 0.4009], ["O", 0.5825, 0.9298, 0.3528], ["N", 0.851, 0.5468, 0.8016], ["O", 0.7578, 0.7096, 0.5607], ["N", 0.5006, 0.6508, 0.8159], ["O", 0.307, 0.1131, 0.44], ["Sc", 0.934, 0.9779, 0.4258], ["Sc", 0.2471, 0.8682, 0.7981], ["O", 0.3066, 0.8675, 0.3734], ["Sc", 0.8729, 0.5115, 0.7193], ["N", 0.1102, 0.9738, 0.8384], ["O", 0.5141, 0.6558, 0.3511], ["Sc", 0.4172, 0.8934, 0.5804], ["N", 0.7905, 0.7882, 0.8465], ["Sc", 0.3681, 0.9667, 0.4525], ["Sc", 0.8635, 0.6804, 0.3387], ["Sc", 0.5212, 0.3436, 0.3036], ["N", 0.1061, 0.2005, 0.4444], ["Sc", 0.4492, 0.1909, 0.5772], ["O", 0.6024, 0.2381, 0.2643], ["N", 0.3823, 0.938, 0.2624], ["Sc", 0.9679, 0.1531, 0.6415], ["N", 0.1763, 0.4141, 0.6234], ["Sc", 0.5871, 0.4314, 0.6733], ["O", 0.1706, 0.3299, 0.3389], ["O", 0.268, 0.6076, 0.4111], ["Sc", 0.1273, 0.8126, 0.5411], ["O", 0.9244, 0.1586, 0.7875], ["Sc", 0.109, 0.3324, 0.7838], ["Sc", 0.9466, 0.7521, 0.8257], ["N", 0.6584, 0.4687, 0.47], ["Sc", 0.9332, 0.9973, 0.8263], ["Sc", 0.8792, 0.6427, 0.6077], ["Sc", 0.1201, 0.6783, 0.3961], ["Sc", 0.5366, 0.5212, 0.5407], ["Sc", 0.5306, 0.0813, 0.3221], ["O", 0.4232, 0.1164, 0.785], ["O", 0.6262, 0.7899, 0.7136], ["Sc", 0.6545, 0.3707, 0.8048], ["O", 0.3965, 0.2464, 0.6604], ["Sc", 0.1251, 0.3973, 0.4165], ["O", 0.9834, 0.4038, 0.2492], ["O", 0.651, 0.3761, 0.5957], ["Sc", 0.5306, 0.0537, 0.8349], ["Sc", 0.9553, 0.2572, 0.2994], ["Sc", 0.3922, 0.6997, 0.7546], ["O", 0.825, 0.2896, 0.4516], ["O", 0.5621, 0.203, 0.5112], ["O", 0.9249, 0.6105, 0.4119], ["O", 0.9937, 0.574, 0.6492], ["N", 0.5105, 0.0702, 0.6329], ["O", 0.3084, 0.9938, 0.5414], ["O", 0.7773, 0.127, 0.6765], ["O", 0.3011, 0.4702, 0.7402], ["Sc", 0.4015, 0.7543, 0.3554], ["Sc", 0.62, 0.8411, 0.5088], ["Sc", 0.2776, 0.3455, 0.6756], ["Sc", 0.8489, 0.6795, 0.4741], ["O", 0.8153, 0.7986, 0.288], ["O", 0.457, 0.8651, 0.4934], ["N", 0.5787, 0.8346, 0.5944], ["Sc", 0.3094, 0.1561, 0.8428], ["N", 0.7143, 0.2185, 0.8287], ["N", 0.7893, 0.0119, 0.4751], ["O", 0.5724, 0.659, 0.4766], ["Sc", 0.8879, 0.2288, 0.872], ["H", 0.4063, 0.9935, 0.2263], ["H", 0.147, 0.9768, 0.2084], ["H", 0.6976, 0.2818, 0.256], ["H", 0.3768, 0.8496, 0.2505], ["H", 0.1146, 0.9503, 0.8798], ["H", 0.5256, 0.7101, 0.8506], ["H", 0.7368, 0.771, 0.8825], ["H", 0.322, 0.9477, 0.9117]]}, "structure_after_r2scan": {"lattice_angstrom": [[11.424, 0.0, 0.0], [-5.712, 9.894, 0.0], [0.0, 0.0, 23.877]], "sites_fractional": [["W", 0.2207, 0.6256, 0.0614], ["Se", 0.8879, 0.2936, 0.9918], ["Se", 0.887, 0.2907, 0.1305], ["W", 0.3897, 0.9591, 0.0607], ["Se", 0.0539, 0.6256, 0.9914], ["Se", 0.0545, 0.6257, 0.1323], ["W", 0.2217, 0.1285, 0.0619], ["Se", 0.8878, 0.7929, 0.991], ["Se", 0.8868, 0.793, 0.1317], ["W", 0.3877, 0.4595, 0.0615], ["Se", 0.0564, 0.1264, 0.9912], ["Se", 0.0547, 0.1275, 0.1313], ["W", 0.5545, 0.792, 0.0614], ["Se", 0.2219, 0.46, 0.9909], ["Se", 0.2208, 0.4589, 0.1317], ["W", 0.5543, 0.2927, 0.0608], ["Se", 0.2178, 0.958, 0.9935], ["Se", 0.2222, 0.9587, 0.1295], ["W", 0.7209, 0.6266, 0.0613], ["Se", 0.3869, 0.2928, 0.991], ["Se", 0.389, 0.2936, 0.1318], ["W", 0.8888, 0.9603, 0.061], ["Se", 0.5542, 0.6257, 0.9911], ["Se", 0.5542, 0.6259, 0.1317], ["W", 0.7205, 0.1243, 0.0605], ["Se", 0.3878, 0.7915, 0.9908], ["Se", 0.3883, 0.7926, 0.1312], ["W", 0.8877, 0.4599, 0.0618], ["Se", 0.5547, 0.1262, 0.9904], ["Se", 0.5556, 0.1263, 0.1305], ["W", 0.0515, 0.7899, 0.0618], ["Se", 0.7214, 0.4603, 0.9912], ["Se", 0.7204, 0.4593, 0.1313], ["W", 0.0556, 0.2927, 0.0609], ["Se", 0.7206, 0.9569, 0.991], ["Se", 0.7214, 0.9595, 0.1313], ["Sc", 0.4161, 0.4609, 0.807], ["Sc", 0.6727, 0.7419, 0.6395], ["Sc", 0.9661, 0.0223, 0.2837], ["O", 0.9353, 0.1537, 0.2491], ["Sc", 0.8056, 0.4281, 0.3857], ["Sc", 0.9201, 0.9248, 0.5677], ["Sc", 0.2658, 0.6561, 0.4947], ["Sc", 0.6931, 0.8517, 0.3393], ["Sc", 0.0364, 0.9508, 0.6906], ["O", 0.7604, 0.6275, 0.677], ["O", 0.5668, 0.4912, 0.7551], ["O", 0.6959, 0.5098, 0.3363], ["Sc", 0.4927, 0.2762, 0.446], ["Sc", 0.5912, 0.9392, 0.6688], ["Sc", 0.0418, 0.5655, 0.8166], ["O", 0.0802, 0.0253, 0.354], ["N", 0.6946, 0.3408, 0.7112], ["O", 0.913, 0.8496, 0.7534], ["N", 0.0011, 0.9051, 0.4902], ["Sc", 0.213, 0.3727, 0.5405], ["O", 0.0576, 0.7472, 0.3124], ["Sc", 0.7528, 0.3859, 0.5163], ["O", 0.8967, 0.0961, 0.8972], ["O", 0.1203, 0.0047, 0.2474], ["N", 0.3825, 0.7925, 0.67], ["O", 0.3746, 0.1616, 0.3259], ["O", 0.4465, 0.9024, 0.7877], ["N", 0.0658, 0.4194, 0.8528], ["O", 0.3549, 0.0126, 0.8762], ["O", 0.8653, 0.9564, 0.6451], ["O", 0.4087, 0.4362, 0.2643], ["Sc", 0.8058, 0.2429, 0.7518], ["Sc", 0.9216, 0.2084, 0.5084], ["N", 0.4948, 0.5465, 0.6294], ["N", 0.2101, 0.9332, 0.7123], ["Sc", 0.7187, 0.1088, 0.4061], ["Sc", 0.3953, 0.1014, 0.7004], ["O", 0.4192, 0.3928, 0.381], ["O", 0.8446, 0.0488, 0.3573], ["Sc", 0.0499, 0.4977, 0.5847], ["Sc", 0.2169, 0.2149, 0.3819], ["O", 0.1838, 0.7808, 0.4666], ["O", 0.2768, 0.6455, 0.2925], ["O", 0.372, 0.314, 0.53], ["N", 0.0358, 0.1496, 0.5618], ["Sc", 0.1619, 0.1077, 0.502], ["Sc", 0.6872, 0.7133, 0.7708], ["O", 0.8562, 0.3084, 0.5717], ["O", 0.1942, 0.6923, 0.7563], ["N", 0.1026, 0.4495, 0.5027], ["O", 0.1071, 0.7512, 0.8485], ["Sc", 0.3309, 0.5004, 0.3166], ["Sc", 0.368, 0.6343, 0.6152], ["Sc", 0.0856, 0.5971, 0.2756], ["N", 0.0245, 0.844, 0.6115], ["O", 0.4864, 0.3527, 0.8524], ["N", 0.2237, 0.7124, 0.5758], ["O", 0.0055, 0.4902, 0.3573], ["Sc", 0.2154, 0.9676, 0.3126], ["Sc", 0.1852, 0.756, 0.6738], ["O", 0.375, 0.5725, 0.532], ["O", 0.9715, 0.4225, 0.745], ["O", 0.9157, 0.5967, 0.5312], ["Sc", 0.5895, 0.5775, 0.4035], ["O", 0.2344, 0.2811, 0.8112], ["O", 0.1069, 0.1744, 0.6911], ["Sc", 0.704, 0.2518, 0.6351], ["O", 0.7537, 0.2437, 0.3388], ["O", 0.5368, 0.133, 0.408], ["N", 0.7817, 0.7767, 0.3966], ["O", 0.5726, 0.9471, 0.351], ["N", 0.8469, 0.5636, 0.8014], ["O", 0.7551, 0.7179, 0.5634], ["N", 0.4995, 0.6652, 0.8148], ["O", 0.294, 0.1225, 0.4395], ["Sc", 0.9223, 0.9875, 0.4235], ["Sc", 0.2473, 0.8819, 0.7955], ["O", 0.2943, 0.882, 0.3726], ["Sc", 0.8688, 0.5247, 0.7194], ["N", 0.1081, 0.9918, 0.8425], ["O", 0.5038, 0.6725, 0.3525], ["Sc", 0.4133, 0.9042, 0.5786], ["N", 0.789, 0.8132, 0.846], ["Sc", 0.3565, 0.9751, 0.4517], ["Sc", 0.8579, 0.7075, 0.3341], ["Sc", 0.5027, 0.3608, 0.3017], ["N", 0.0923, 0.2122, 0.4481], ["Sc", 0.4438, 0.1993, 0.5762], ["O", 0.5901, 0.2621, 0.2613], ["N", 0.3754, 0.9585, 0.262], ["Sc", 0.9623, 0.1618, 0.6418], ["N", 0.1779, 0.4279, 0.6195], ["Sc", 0.5836, 0.4409, 0.6736], ["O", 0.1463, 0.3425, 0.3425], ["O", 0.2487, 0.6161, 0.4081], ["Sc", 0.1172, 0.8156, 0.5401], ["O", 0.9229, 0.175, 0.7899], ["Sc", 0.1075, 0.349, 0.7833], ["Sc", 0.9442, 0.7704, 0.8262], ["N", 0.6708, 0.4652, 0.4561], ["Sc", 0.9369, 0.0219, 0.8331], ["Sc", 0.8707, 0.6466, 0.6072], ["Sc", 0.1096, 0.6957, 0.3929], ["Sc", 0.5302, 0.5249, 0.5434], ["Sc", 0.5292, 0.1066, 0.3211], ["O", 0.4244, 0.1344, 0.7839], ["O", 0.6172, 0.7984, 0.7123], ["Sc", 0.6504, 0.384, 0.8051], ["O", 0.394, 0.2581, 0.6589], ["Sc", 0.0871, 0.4057, 0.417], ["O", 0.9659, 0.4283, 0.2462], ["O", 0.6516, 0.3962, 0.5931], ["Sc", 0.5279, 0.0671, 0.8331], ["Sc", 0.9354, 0.2842, 0.2983], ["Sc", 0.3919, 0.7142, 0.7519], ["O", 0.8424, 0.3086, 0.4466], ["O", 0.5605, 0.2157, 0.5113], ["O", 0.9172, 0.6364, 0.4077], ["O", 0.9883, 0.5821, 0.6488], ["N", 0.5092, 0.0841, 0.6304], ["O", 0.3012, 0.0029, 0.5402], ["O", 0.7739, 0.1401, 0.6759], ["O", 0.2975, 0.4845, 0.7385], ["Sc", 0.3911, 0.7712, 0.3548], ["Sc", 0.6108, 0.8424, 0.5065], ["Sc", 0.2762, 0.3599, 0.6736], ["Sc", 0.8327, 0.692, 0.4726], ["O", 0.8123, 0.829, 0.2846], ["O", 0.4477, 0.869, 0.4903], ["N", 0.5762, 0.8441, 0.5917], ["Sc", 0.3081, 0.1714, 0.8415], ["N", 0.7121, 0.2342, 0.8282], ["N", 0.7776, 0.0202, 0.4741], ["O", 0.5978, 0.6621, 0.4778], ["Sc", 0.8886, 0.2522, 0.8721], ["H", 0.3982, 0.0134, 0.2259], ["H", 0.1475, 0.0074, 0.209], ["H", 0.6855, 0.3101, 0.2527], ["H", 0.3671, 0.8692, 0.2498], ["H", 0.1212, 0.9576, 0.8804], ["H", 0.5239, 0.728, 0.8484], ["H", 0.7325, 0.7923, 0.8815], ["H", 0.3101, 0.9552, 0.9079]]}, "definitions": "The barrier for holes is the channel's valence edge less the insulator's, and that for electrons is the insulator's conduction edge less the channel's. By our own rule, the glass's valence edge passes over one filled level for every 20 anions, which in oxides usually puts it 0.2 to 0.7 eV under the highest, and with nitrogen can put it further. Its conduction edge passes over up to as many empty levels that are spread over fewer than ten atoms.", "run_times": ["r²SCAN and HSE06 on the channel in our DFT code, 2 runs (3 to 12 atoms): 24 to 45 s each on 16 vCPUs (AMD EPYC, Intel Xeon).", "melt, quench and vibrations of the glass with PET-MAD, 6 runs (106 atoms): 2,208 to 2,354 s each on 4 vCPUs (AMD EPYC).", "r²SCAN relaxation of the glass in our DFT code, 6 runs (106 atoms): 88 to 335 s each on 16 vCPUs (AMD EPYC, Intel Xeon).", "levels of the glass in our DFT code, once with HSE06 and twice with dielectric-dependent PBE0, 6 runs (106 atoms): 229 to 548 s each on 16 vCPUs (AMD EPYC, Intel Xeon).", "melt and quench of the film with PET-MAD, 16 runs (143 atoms): 2,053 to 2,684 s each on 4 vCPUs (AMD EPYC).", "relaxation of the sheet on the film with PET-MAD and D3, 16 runs (179 atoms): 189 to 720 s each on 4 vCPUs (AMD EPYC).", "r²SCAN+rVV10 relaxation of the stack in our DFT code, 16 runs (179 atoms): 80 to 306 s each on 16 vCPUs (AMD EPYC, Intel Xeon)."]}